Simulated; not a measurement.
{"formula": "Ti4InSb", "space_group": "C2/m", "property": "Bader charges", "method": {"name": "r²SCAN, with Bader's analysis of the density", "program": "our DFT code", "known_error": "In our tests on over 100 crystals, our DFT code's and VASP's mean charges of an element differed by 0.01 e in the median, and by about 0.3 e at most, in perchlorates, where our DFT code's match a calculation with all the electrons."}, "notes": ["A Bader charge is not an oxidation state: in a salt it's usually smaller, and in an alloy it also counts how the atoms share the space.", "Our own script averages the atoms' charges, and gives any maximum of the density on a bond between two like atoms of a non-metal or metalloid to those atoms.", "Electrons between the atoms, as in an electride, count as an atom's unless the density has a maximum there.", "The values leave out spin–orbit coupling."], "caution": "The crystal's structure or ground state is in some doubt; see the notes after the results.", "values": {"mean_charges_e": {"Ti": 0.6, "In": -1.01, "Sb": -1.4}, "mean_basin_volumes_Å3": {"Ti": 14.6, "In": 24.4, "Sb": 27.4}}, "structure": {"cell": {"a": 9.786, "b": 3.629, "c": 6.589, "beta": 109.74}, "sites": [["Ti", "4i", 0.3289, 0, 0.1659], ["Ti", "4i", 0.3284, 0, 0.663], ["In", "2a", 0, 0, 0], ["Sb", "2c", 0, 0, 0.5]], "relaxed_in": "r²SCAN", "starting_structure": "a calculated one from the Alexandria database"}, "ground_state": {"method": "r²SCAN", "program": "our DFT code", "energy_above_hull_meV_per_atom": 61, "magnetic_order": "antiferromagnetic"}, "notes_on_the_results": {"notes": ["The remaining notes are on the crystal's structure and ground state.", "DFT often gives a metal weak moments that the real one lacks, so this one's may not be real.", "In its magnetic order, a distortion strains the crystal by up to 0.7%, which is averaged out in the structure that is given."]}, "run_times": {"this_property": ["Our DFT code, r²SCAN single point with Bader charges (12 atoms, 432 k-points, spin-polarised): 1.8 min on 16 vCPUs (AMD EPYC)."]}}